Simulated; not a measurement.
{"formula": "Rb3PmTb2Te6", "space_group": "C2/m", "property": "effective masses", "method": {"name": "r²SCAN+rVV10 without spin–orbit coupling or phonons, as the bare bands' conductivity masses, averaged over each edge's carriers at 300 K", "program": "Our DFT code and BoltzTraP2 26.3.1", "known_error": "We have no test with 4f electrons in the core, and in our tests against HSE06 with spin–orbit coupling, r²SCAN's mean masses were 8% off for the electrons of 12 semiconductors and 13% off for the holes of nine, which were mostly too light."}, "notes": ["A carrier's mass is the harmonic mean over directions.", "The distance to the next band is the least at one k-point, among the states within 0.1 eV of the edge.", "Spin–orbit coupling on its heavy atoms can change the masses markedly.", "Real 4f levels, which are left out, can lie within the gap, and then take the place of a band edge.", "Coordinates of k are in the reciprocal axes of the conventional cell.", "The remaining notes are on the crystal's structure and ground state.", "Pm and Tb are calculated as trivalent, with their 4f electrons held in the core, so those moments and levels are left out. Their PAW files are pslibrary's, regenerated with an added f projector that was set by agreement with VASP.", "The gap in r²SCAN+rVV10 is typically 20 to 30% too narrow, by our tests.", "With spin–orbit coupling a gap in r²SCAN+rVV10 is usually too narrow, so it needn't be nearer the real one than the gap without.", "The ground state's values with spin–orbit coupling are our DFT code's without it, plus the changes that VASP finds in r²SCAN, since our DFT code can't add it with our PAW files that hold 4f electrons in the core."], "caution": "The crystal's structure or ground state is in some doubt; see the notes after the results.", "values": {"electron_mass_mₑ": 0.49, "electron_masses_by_direction_mₑ": {"along a": 0.42, "along b": 0.42, "normal to the ab plane": 0.72}, "electron_density_of_states_mass_mₑ": 1.3, "effective_density_of_conduction_states_at_300_K_per_cm3": 3.8e+19, "conduction_bottom_at": "zone-boundary point k = (0, 1, 0)", "distance_to_the_next_conduction_band_eV": 0.22, "hole_mass_mₑ": 0.53, "hole_masses_by_direction_mₑ": {"along a": 0.38, "along b": 0.38, "normal to the ab plane": 2.4}, "hole_density_of_states_mass_mₑ": 1.0, "effective_density_of_valence_states_at_300_K_per_cm3": 2.7e+19, "valence_top_at": "Γ", "distance_to_the_next_valence_band_eV": 0.0}, "structure": {"cell": {"a": 7.833, "b": 13.567, "c": 8.835, "beta": 107.19}, "sites": [["Rb", "2a", 0, 0, 0], ["Rb", "4g", 0, 0.3351, 0], ["Pm", "2d", 0, 0.5, 0.5], ["Tb", "4h", 0, 0.1669, 0.5], ["Te", "4i", 0.2293, 0, 0.7034], ["Te", "8j", 0.2373, 0.3308, 0.7042]], "relaxed_in": "r²SCAN+rVV10", "starting_structure": "a calculated one from the Alexandria database"}, "ground_state": {"method": "r²SCAN+rVV10", "program": "our DFT code", "energy_above_hull_meV_per_atom": 1, "magnetic_order_without_4f_moments": "none"}, "notes_on_the_results": {"notes": ["Two bands meet at the valence top, to within 5 meV.", "The remaining notes are on the crystal's structure and ground state.", "The ground state's band edges weren't searched for again with spin–orbit coupling, so its gap with that may be too wide."]}, "run_times": {"this_property": ["Our DFT code, r²SCAN+rVV10 single point with band energies, 6 runs (12 atoms, 3×3×3 k-mesh): from 20 s (bands at 39 k-points) to 35 s (bands at 320 k-points) on 16 vCPUs (Intel Xeon), summing to 2.7 min.", "BoltzTraP2, band interpolation and Boltzmann transport (12 atoms, 6 bands, 799 irreducible k-points): 30 s on 4 vCPUs (AMD EPYC).", "Together these used 46 vCPU-minutes."]}}